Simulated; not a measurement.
{"formula": "Na2CuFeF7", "space_group": "Cc", "property": "band gap", "method": {"name": "HSE06, without phonons or spin–orbit coupling", "program": "dft", "known_error": "In our tests on 44 magnetic insulators of 3d metals, HSE06 missed the measured gap, mostly an edge of absorption, by 0.7 eV on average, and was usually too wide."}, "notes": ["Whether the gap is direct is judged in the zone of the magnetic cell, which is twice as large as the crystal's primitive cell and folds its bands.", "Excitations within a partly filled d shell can absorb light far below this gap.", "The remaining notes are on the crystal's structure and ground state.", "r²SCAN+U can choose the wrong magnetic order, or give one to a crystal that really has none."], "values": {"band_gap_eV": 4.04, "gap_type": "direct", "least_direct_gap_eV": 4.04, "sizes_of_the_largest_moments_within_atomic_spheres_μB": {"Fe": 4.11, "Cu": 0.83, "F": 0.11}}, "structure": {"cell": {"a": 12.382, "b": 7.346, "c": 12.874, "beta": 109.76}, "sites": [["Na", "4a", 0, 0.0309, 0], ["Na", "4a", 0.0038, 0.2259, 0.7462], ["Na", "4a", 0.2535, 0.0371, 0.2476], ["Na", "4a", 0.2535, 0.4614, 0.7591], ["Cu", "4a", 0.0038, 0.4988, 0.5062], ["Cu", "4a", 0.2539, 0.2489, 0.5061], ["Fe", "4a", 0.0043, 0.2449, 0.2567], ["Fe", "4a", 0.2539, 0.2509, 0.0038], ["F", "4a", 0.0502, 0.0548, 0.1758], ["F", "4a", 0.0587, 0.441, 0.1874], ["F", "4a", 0.0922, 0.3158, 0.9671], ["F", "4a", 0.1289, 0.3332, 0.5505], ["F", "4a", 0.1636, 0.2319, 0.3548], ["F", "4a", 0.2056, 0.0196, 0.0421], ["F", "4a", 0.2111, 0.1951, 0.8459], ["F", "4a", 0.295, 0.3052, 0.1619], ["F", "4a", 0.3008, 0.4823, 0.9648], ["F", "4a", 0.3447, 0.2634, 0.6569], ["F", "4a", 0.3828, 0.1741, 0.4628], ["F", "4a", 0.4168, 0.1879, 0.0455], ["F", "4a", 0.4471, 0.0672, 0.8284], ["F", "4a", 0.4576, 0.4538, 0.8306]], "relaxed_in": "r²SCAN+U (U = 2.5 eV on Fe)", "starting_structure": "a measured one from the Crystallography Open Database"}, "ground_state": {"method": "r²SCAN+U", "program": "dft", "energy_above_hull_meV_per_atom": 9, "band_gap_eV": 1.07, "magnetic_order": "antiferromagnetic"}, "notes_on_the_results": {"notes": ["The remaining notes are on the crystal's structure and ground state.", "The crystal's relaxation began in space group C2/c with 44 atoms in the primitive cell, and didn't keep that symmetry."]}, "run_times": {"this_property": ["HSE06 single point with band energies (88 atoms, 9 k-points, bands at 1 k-point, spin-polarised): 3.5 min on 32 vCPUs (AMD EPYC)."]}}